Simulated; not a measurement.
{"material": "amorphous SiO₂/largely crystalline HfO₂ with an oxide layer of 75% V and 25% Ta", "family": "dipole layers between amorphous silica and largely crystalline hafnia", "design": {"dopant": "Ta", "codopant": "V", "share": 75}, "added_cations_1e14_per_cm2": {"Ta": 1.81, "V": 5.44}, "method": "Learned potentials made this structure. NEP89 quenched the two films, and PET-MAD relaxed them, and then, with every mass set to 25 u, melted the middle of the stack at 5000 K, held it at 3200 K for 4.5 ps, cooled it to 1400 K in 9 ps and then to 100 K, and relaxed it. r²SCAN at 500 eV (PAW, Γ point, dipole correction) then relaxed it for up to 12 steps, towards 0.12 eV/Å. Atoms tagged 0 stayed where the potentials put them, and those tagged 2 moved as one body. The undoped stacks' and crystalline oxides' values were calculated beforehand in the DFT code, with the same PAW files. A threshold shift is the vacuum step of a blank, which is the same stack with a layer of HfO₂, less this stack's.", "check_against_measurements": "This method missed its check: for six elements, differences between mean shifts were 0.32 V off, where 0.25 was allowed and predicting no change gives 0.44. That supports a large change's direction, and not its size. The other quantities are unchecked. No measured shift was compared for V.", "limits": "There is no silicon channel, gate metal or fixed charge, and the layer was put at the interface by hand. The potentials have no explicit long-range electrostatics. PET-MAD's energies favour large dipoles more than r²SCAN's do, so it probably exaggerates differences between layers. The slab's free faces can set its gap. The melt's height is fixed by an assumed volume for each oxide, which the added thickness mostly repeats.", "note": "This is one small glass. Its step scatters from glass to glass by 0.6 to 1.2 V, depending on the layer, so only the mean of many is a prediction. A state's shares are as the DFT code divides it among the atoms, and another division would give other shares.", "zero_of_the_shifts": "The blank only adds HfO₂ to HfO₂, which should shift nothing, yet its vacuum step lies 0.26 ± 0.05 V from that of the stack with no layer, for an unknown cause. So the zero of these shifts is unsure by about that much, and those from the blank were mostly more negative than the measured ones.", "threshold_shift_of_all_cells_V": {"mean": -0.383, "standard_error": 0.068, "cells": 124, "mean_from_the_stack_with_no_layer": -0.123}, "r2SCAN": {"vacuum_step_hafnia_less_silica_eV": -1.503, "slab_gap_eV": 2.125, "highest_filled_state_shares": {"O": 0.93, "Si": 0.0, "Hf": 0.06, "Ta": 0.0, "V": 0.0}, "lowest_empty_state_shares": {"O": 0.26, "Si": 0.01, "Hf": 0.01, "Ta": 0.04, "V": 0.68}, "threshold_shift_V": 0.165, "largest_force_left_eV_per_angstrom": 0.09, "dopants": {"Ta": {"effective_coordination_number": 4.89, "oxygen_bond_angstrom": 1.933, "share_of_its_oxygens_on_Si": 0.22, "share_of_its_oxygens_on_Hf": 0.44}, "V": {"effective_coordination_number": 3.85, "oxygen_bond_angstrom": 1.723, "share_of_its_oxygens_on_Si": 0.26, "share_of_its_oxygens_on_Hf": 0.57}}, "Si_O_Si_bridges": 43, "oxygens_on_one_Si": 10, "O_O_bonds": 0}, "structure_from_the_learned_potentials": {"cell_angstrom": [10.5, 10.5, 30.0], "elements": "O Si O O O O Si O O O Si O O O Si O O Si O Si O Si O O O Si O Si Si O Si Si O O O O Si O O O O O Si O O O O O Si Si Si Si O O O O O O O O Si O O Si Si Si O O Si O Si O Hf O O O Hf Hf Hf O O O Hf Hf O O O Hf Hf O O Hf O O O O Hf O O Hf Hf Hf O O O O O O Hf O Hf O O O O O Hf O Hf Hf O Hf O Hf O O O O O O Hf O Hf O O O O O Hf Hf O O O O O O Ta O V O O V O O O O O O O O O V O O O V O O O V V Ta", "tags": "1010111101100101101110101000101111011100001000010010101001000001011011002222222111221221121211111221122211222111212121212121212122112212121112111111111111111111111111111111", "positions_angstrom": [[7.065, 2.332, 20.745], [9.276, 6.598, 8.812], [4.107, 8.848, 11.526], [2.996, 5.014, 5.095], [0.086, 1.763, 10.412], [5.872, 10.092, 10.025], [9.406, 6.685, 11.836], [8.277, 10.068, 10.641], [1.563, 6.036, 6.826], [8.858, 6.301, 10.35], [3.875, 8.508, 13.1], [9.256, 2.443, 7.379], [2.486, 1.594, 8.819], [7.478, 9.816, 13.292], [8.118, 1.306, 7.268], [4.06, 0.959, 11.175], [3.205, 10.481, 16.685], [5.619, 5.34, 8.366], [2.526, 7.539, 13.175], [4.317, 10.043, 10.404], [0.46, 6.158, 11.903], [3.418, 9.474, 7.349], [2.321, 2.998, 10.88], [8.483, 7.932, 8.293], [6.442, 0.001, 15.857], [4.455, 5.193, 5.797], [5.246, 6.572, 5.435], [1.819, 4.564, 6.162], [7.086, 0.47, 14.4], [4.248, 5.209, 7.455], [2.903, 1.835, 11.933], [1.359, 2.483, 9.655], [6.81, 7.807, 18.892], [6.054, 5.81, 12.103], [0.328, 7.123, 8.758], [8.529, 5.999, 13.001], [8.678, 9.716, 12.171], [0.233, 2.683, 13.02], [0.644, 3.569, 8.666], [4.739, 2.2, 7.512], [10.146, 8.079, 6.384], [4.772, 8.794, 6.773], [7.128, 0.579, 10.115], [6.522, 4.073, 7.846], [7.016, 1.912, 6.234], [3.622, 9.763, 8.951], [6.17, 6.789, 7.893], [6.102, 1.514, 13.635], [5.922, 2.996, 6.755], [5.887, 7.631, 6.52], [0.252, 1.417, 12.034], [8.675, 8.676, 6.868], [3.46, 9.852, 13.911], [8.685, 10.321, 6.916], [3.028, 2.488, 13.397], [0.257, 4.085, 6.059], [2.465, 3.141, 6.683], [7.021, 1.786, 11.183], [2.119, 8.528, 7.202], [7.323, 1.287, 8.683], [10.026, 3.853, 7.512], [3.101, 0.407, 6.616], [5.366, 3.873, 5.495], [4.895, 4.934, 11.413], [0.922, 7.451, 7.265], [6.372, 2.559, 12.428], [7.378, 3.692, 12.989], [9.201, 5.213, 7.913], [7.11, 5.268, 13.218], [5.164, 5.175, 9.861], [3.167, 1.871, 7.364], [7.318, 8.254, 6.03], [9.715, 2.429, 23.376], [8.36, 9.432, 24.836], [3.109, 5.928, 24.846], [8.359, 5.928, 24.838], [9.727, 5.927, 23.369], [7.058, 4.176, 24.475], [9.727, 9.43, 23.367], [2.031, 1.598, 18.937], [1.824, 5.032, 14.013], [6.932, 5.908, 21.051], [1.813, 7.678, 24.476], [7.064, 7.679, 24.467], [9.465, 5.91, 21.086], [8.301, 0.692, 22.886], [5.91, 2.431, 24.904], [1.469, 2.995, 14.607], [7.989, 7.549, 20.845], [3.051, 4.171, 22.895], [0.986, 9.229, 18.37], [1.805, 0.68, 24.483], [6.793, 7.645, 16.192], [4.399, 0.599, 19.173], [1.362, 4.464, 19.77], [9.966, 0.524, 19.618], [5.513, 9.484, 19.476], [0.657, 2.429, 24.906], [5.58, 4.176, 23.091], [3.546, 1.861, 17.583], [3.094, 4.054, 20.745], [4.475, 5.929, 23.374], [0.331, 4.176, 23.093], [5.919, 5.934, 24.896], [7.114, 0.185, 18.676], [9.503, 2.477, 21.229], [3.064, 7.681, 22.892], [5.579, 0.683, 23.091], [4.463, 2.43, 23.383], [1.713, 2.427, 21.221], [8.114, 0.712, 20.732], [3.79, 5.945, 21.136], [5.92, 9.427, 24.897], [10.396, 3.781, 16.007], [5.59, 7.68, 23.079], [3.984, 3.773, 18.857], [7.058, 0.682, 24.475], [4.25, 2.448, 21.278], [4.474, 9.43, 23.375], [0.372, 2.571, 19.735], [3.101, 2.432, 24.864], [2.431, 8.057, 17.373], [8.302, 4.17, 22.887], [7.924, 4.177, 20.695], [0.668, 5.932, 24.9], [3.811, 8.228, 18.972], [3.109, 9.432, 24.848], [1.519, 8.759, 15.636], [0.331, 0.683, 23.092], [3.05, 0.692, 22.897], [0.083, 5.985, 19.195], [1.4, 6.506, 17.759], [1.806, 4.176, 24.482], [8.352, 2.431, 24.855], [1.653, 9.784, 20.85], [0.342, 7.679, 23.083], [5.467, 2.576, 17.153], [8.315, 7.681, 22.882], [3.06, 0.887, 20.73], [2.974, 7.765, 20.798], [9.476, 9.251, 21.274], [0.667, 9.426, 24.899], [9.464, 4.089, 19.07], [9.732, 0.325, 12.602], [9.351, 7.848, 19.208], [6.342, 5.572, 14.6], [8.011, 0.529, 16.951], [2.599, 2.876, 16.273], [5.438, 6.846, 15.497], [8.877, 9.322, 16.959], [8.985, 2.045, 17.584], [2.012, 5.979, 12.684], [1.143, 7.382, 20.3], [5.069, 3.389, 11.875], [3.383, 5.447, 11.747], [9.074, 6.014, 17.466], [6.915, 9.456, 20.943], [8.421, 1.098, 15.113], [7.751, 3.98, 16.219], [6.762, 4.358, 18.926], [9.365, 8.261, 12.133], [2.314, 10.182, 15.229], [1.72, 0.703, 12.038], [5.238, 5.442, 16.836], [3.995, 7.477, 16.186], [0.271, 9.42, 19.886], [4.235, 9.46, 21.212], [5.055, 7.705, 13.897], [1.227, 0.911, 14.985], [9.091, 3.859, 17.05], [5.464, 4.116, 17.895], [8.168, 7.656, 17.579]]}, "structure_after_r2SCAN": {"cell_angstrom": [10.5, 10.5, 30.0], "elements": "O Si O O O O Si O O O Si O O O Si O O Si O Si O Si O O O Si O Si Si O Si Si O O O O Si O O O O O Si O O O O O Si Si Si Si O O O O O O O O Si O O Si Si Si O O Si O Si O Hf O O O Hf Hf Hf O O O Hf Hf O O O Hf Hf O O Hf O O O O Hf O O Hf Hf Hf O O O O O O Hf O Hf O O O O O Hf O Hf Hf O Hf O Hf O O O O O O Hf O Hf O O O O O Hf Hf O O O O O O Ta O V O O V O O O O O O O O O V O O O V O O O V V Ta", "tags": "1010111101100101101110101000101111011100001000010010101001000001011011002222222111221221121211111221122211222111212121212121212122112212121112111111111111111111111111111111", "positions_angstrom": [[7.494, 2.523, 20.574], [9.276, 6.598, 8.812], [4.167, 8.868, 11.456], [2.996, 5.014, 5.095], [0.14, 1.796, 10.443], [5.935, 10.069, 9.992], [9.539, 6.72, 11.828], [8.361, 10.083, 10.619], [1.563, 6.036, 6.826], [8.938, 6.308, 10.372], [4.073, 8.602, 13.047], [9.256, 2.443, 7.379], [2.486, 1.594, 8.819], [7.552, 9.883, 13.256], [8.118, 1.306, 7.268], [4.143, 1.001, 11.095], [3.536, 10.635, 16.53], [5.619, 5.34, 8.366], [2.739, 7.628, 13.25], [4.376, 10.066, 10.355], [0.631, 6.303, 11.887], [3.418, 9.474, 7.349], [2.386, 3.049, 10.831], [8.483, 7.932, 8.293], [6.644, 0.077, 15.852], [4.455, 5.193, 5.797], [5.246, 6.572, 5.435], [1.819, 4.564, 6.162], [7.166, 0.542, 14.354], [4.248, 5.209, 7.455], [3.0, 1.884, 11.858], [1.385, 2.506, 9.648], [7.201, 8.012, 18.644], [6.291, 5.802, 11.956], [0.328, 7.123, 8.758], [8.722, 5.965, 13.001], [8.763, 9.753, 12.154], [0.363, 2.729, 13.029], [0.644, 3.569, 8.666], [4.739, 2.2, 7.512], [10.146, 8.079, 6.384], [4.772, 8.794, 6.773], [7.181, 0.562, 10.108], [6.522, 4.073, 7.846], [7.016, 1.912, 6.234], [3.622, 9.763, 8.951], [6.17, 6.789, 7.893], [6.13, 1.558, 13.625], [5.922, 2.996, 6.755], [5.887, 7.631, 6.52], [0.343, 1.455, 12.054], [8.675, 8.676, 6.868], [3.711, 9.994, 13.8], [8.685, 10.321, 6.916], [3.183, 2.554, 13.307], [0.257, 4.085, 6.059], [2.465, 3.141, 6.683], [7.078, 1.754, 11.187], [2.119, 8.528, 7.202], [7.323, 1.287, 8.683], [10.026, 3.853, 7.512], [3.101, 0.407, 6.616], [5.366, 3.873, 5.495], [5.027, 4.975, 11.404], [0.922, 7.451, 7.265], [6.452, 2.572, 12.407], [7.518, 3.668, 12.933], [9.201, 5.213, 7.913], [7.287, 5.25, 13.122], [5.124, 5.192, 9.841], [3.167, 1.871, 7.364], [7.318, 8.254, 6.03], [10.132, 2.61, 23.168], [8.777, 9.614, 24.629], [3.526, 6.11, 24.639], [8.776, 6.109, 24.63], [10.144, 6.109, 23.162], [7.475, 4.357, 24.268], [10.144, 9.611, 23.16], [2.461, 1.784, 18.764], [1.963, 5.151, 14.008], [7.357, 6.09, 20.778], [2.23, 7.86, 24.269], [7.481, 7.86, 24.26], [9.887, 6.094, 20.895], [8.718, 0.874, 22.678], [6.327, 2.612, 24.697], [1.675, 3.081, 14.547], [8.407, 7.739, 20.636], [3.468, 4.352, 22.688], [1.38, 9.406, 18.152], [2.222, 0.862, 24.276], [7.24, 7.716, 15.896], [4.809, 0.764, 18.971], [1.791, 4.648, 19.581], [10.359, 0.707, 19.375], [5.904, 9.649, 19.297], [1.074, 2.61, 24.698], [5.997, 4.358, 22.884], [3.961, 2.015, 17.389], [3.523, 4.235, 20.545], [4.892, 6.11, 23.166], [0.748, 4.358, 22.886], [6.336, 6.115, 24.688], [7.487, 0.39, 18.555], [9.934, 2.64, 21.029], [3.48, 7.862, 22.684], [5.996, 0.864, 22.884], [4.88, 2.611, 23.175], [2.14, 2.613, 21.044], [8.52, 0.894, 20.529], [4.211, 6.126, 20.928], [6.337, 9.609, 24.69], [10.731, 3.94, 15.954], [6.007, 7.862, 22.872], [4.436, 3.932, 18.663], [7.475, 0.863, 24.267], [4.67, 2.625, 21.069], [4.891, 9.612, 23.168], [0.818, 2.766, 19.564], [3.518, 2.613, 24.657], [2.818, 8.189, 17.214], [8.719, 4.351, 22.68], [8.365, 4.356, 20.5], [1.085, 6.114, 24.693], [4.204, 8.398, 18.786], [3.526, 9.613, 24.64], [1.846, 8.894, 15.516], [0.748, 0.864, 22.885], [3.467, 0.874, 22.689], [0.488, 6.156, 18.994], [1.794, 6.634, 17.55], [2.223, 4.357, 24.275], [8.768, 2.612, 24.648], [2.06, 9.967, 20.62], [0.759, 7.861, 22.875], [5.852, 2.764, 16.884], [8.732, 7.862, 22.675], [3.48, 1.062, 20.537], [3.37, 7.938, 20.607], [9.897, 9.445, 21.059], [1.084, 9.607, 24.691], [9.89, 4.256, 18.905], [9.838, 0.339, 12.596], [9.752, 8.031, 18.991], [6.403, 5.574, 14.438], [8.297, 0.716, 16.801], [2.932, 2.988, 16.117], [5.783, 6.981, 15.32], [9.209, 9.53, 16.774], [9.206, 2.269, 17.386], [2.172, 6.109, 12.702], [1.555, 7.556, 20.084], [5.179, 3.43, 11.85], [3.553, 5.531, 11.826], [9.446, 6.165, 17.306], [7.322, 9.611, 20.758], [8.513, 1.261, 14.947], [8.099, 4.245, 15.959], [7.267, 4.444, 18.666], [9.418, 8.284, 12.147], [2.574, 10.348, 15.125], [1.82, 0.757, 12.025], [5.652, 5.675, 16.778], [4.361, 7.611, 16.038], [0.667, 9.62, 19.66], [4.644, 9.638, 21.014], [5.341, 7.847, 13.736], [1.402, 1.027, 14.967], [9.366, 4.081, 16.904], [5.903, 4.274, 17.699], [8.546, 7.832, 17.35]]}, "run_times": ["melt and quench of 2 cells with the learned potential PET-MAD, 64 runs (172 atoms): 4,335 to 5,712 s each on 4 vCPUs (AMD EPYC).", "r²SCAN relaxation, 128 runs (172 atoms): 114 to 1,247 s each on 16 vCPUs (AMD EPYC, Intel Xeon).", "HSE06 single point, 4 runs (172 atoms): 740 to 2,369 s each on 16 vCPUs (AMD EPYC, Intel Xeon)."]}